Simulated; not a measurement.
{"formula": "BaCa2PbCl8", "space_group": "P2/m", "property": "effective masses", "method": {"name": "r²SCAN+rVV10 without spin–orbit coupling or phonons, as the bare bands' conductivity masses, averaged over each edge's carriers at 300 K", "program": "The DFT code and BoltzTraP2 26.3.1", "known_error": "Without spin–orbit coupling, masses in compounds of Tl, Pb, Bi, Po or At can be far off, and in our tests on two lead chalcogenides were about four times the measured ones or more."}, "notes": ["A carrier's mass is the harmonic mean over directions.", "The distance to the next band is the least at one k-point, among the states within 0.1 eV of the edge.", "Spin–orbit coupling on its heavy atoms can change the masses markedly.", "Coordinates of k are in the reciprocal axes of the conventional cell.", "The remaining notes are on the crystal's structure and ground state.", "Without spin–orbit coupling, the gap in r²SCAN+rVV10 of a halide of Tl or Pb is typically about 10% too narrow.", "With spin–orbit coupling a gap in r²SCAN+rVV10 is usually too narrow, so it needn't be nearer the real one than the gap without."], "values": {"electron_mass_mₑ": 1.4, "electron_masses_by_direction_mₑ": {"along [10−1]": 0.55, "along [101]": 5.0, "along b": 13}, "electron_density_of_states_mass_mₑ": 5.4, "effective_density_of_conduction_states_at_300_K_per_cm3": 3.1e+20, "conduction_bottom_at": "zone-boundary point k = (0, 0, 0.5)", "distance_to_the_next_conduction_band_eV": 0.0, "hole_mass_mₑ": 1.6, "hole_masses_by_direction_mₑ": {"at 11° from [10−1]": 0.78, "at 11° from [101]": 3.1, "along b": 3.3}, "hole_density_of_states_mass_mₑ": 1.8, "effective_density_of_valence_states_at_300_K_per_cm3": 6e+19, "valence_top_at": "zone-boundary point k = (0.5, 0.5, 0)", "distance_to_the_next_valence_band_eV": 0.59}, "structure": {"cell": {"a": 6.528, "b": 8.654, "c": 6.506, "beta": 90.71}, "sites": [["Ba", "1a", 0, 0, 0], ["Ca", "2l", 0.5, 0.2546, 0.5], ["Pb", "1b", 0, 0.5, 0], ["Cl", "2m", 0.2715, 0, 0.6227], ["Cl", "2n", 0.2662, 0.5, 0.6413], ["Cl", "4o", 0.2663, 0.2622, 0.1528]], "relaxed_in": "r²SCAN+rVV10", "starting_structure": "a calculated one from the Alexandria database"}, "ground_state": {"method": "r²SCAN+rVV10", "program": "dft", "energy_above_hull_meV_per_atom": 74, "magnetic_order": "none"}, "run_times": {"this_property": ["r²SCAN+rVV10 single point with band energies, 6 runs (12 atoms, 36 k-points): from 11 s (bands at 52 k-points) to 29 s (bands at 320 k-points) on 16 vCPUs (Intel Xeon), summing to 1.9 min.", "BoltzTraP2, band interpolation and Boltzmann transport (12 atoms, 4 bands, 663 irreducible k-points): 23 s on 4 vCPUs (AMD EPYC).", "Together these used 31 vCPU-minutes."]}}